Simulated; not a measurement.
{"formula": "InAl7N8", "space_group": "Cm", "property": "a dopant's or impurity's charge states, levels and formation energy", "of": {"defect": "Ge on In's site"}, "series": ["Guests on In's site in InAl7N8 (Cm)", "Ge on In's site in different crystals"], "results": {"r²SCAN": {"method": {"name": "r²SCAN supercell at one k-point, searched from several starting structures in PBEsol, corrected for its size, and set against HSE06's band edges, with the energies of the states that are stable or nearly so from a larger supercell of 128 atoms", "program": "VASP 6.6.1 for the supercells and the alignment of the band edges, and our DFT code for the host's permittivities, gap in HSE06 and competing phases, with our own scripts for the search, the relaxations and the size correction", "known_error": "As it's run here, 16 levels of single donors were 0.12 eV from measured ones on average, or 39% of their mean depth. It gave no value for 4 more, which may be the harder ones. The tests of the method as it's run here weren't blind: the calculation, and our rules for which values count, were refined after results on those cases had been seen, though nothing was fitted to them. With earlier builds and no larger supercell, a blind test missed our pass mark on 20 donors, whose depths were 0.15 eV from measured ones on average (75% of the mean depth). Formation energies were checked only for 8 interstitial 3d metals in Si, and were 0.43 eV (16%) from measured ones on average, and mostly too low.", "formation_energies": "They are VASP's, all lowered by 0.03 eV, which is our DFT code's difference from it on single points at a charge of +1, each with its own elements. That is because VASP's PAW files here are lighter."}, "values": {"host_band_gap_in_HSE06_eV": 4.53, "stable_charges": [1, 0], "transition_levels": [{"charges": "+1/0", "rests_on": "a hydrogen-like model with r²SCAN's band mass", "above_valence_band_eV": 4.48, "below_conduction_band_eV": 0.05, "kind": "shallow donor"}], "formation_energy_with_fermi_level_at_valence_band_top_eV": {"+1": -3.46, "0": 1.01, "-1": 5.96}, "formation_energy_with_fermi_level_in_mid_gap_eV": -1.2, "growth_for_these_energies": {"chemical_potentials_from_elements_at_0_K_eV": {"Ge": -0.1, "In": 0.0}, "in_equilibrium_with": ["the phases into which the crystal would decompose, in its place", "elemental In", "solid InN from the Materials Project", "solid Ge₃N₄ from the Materials Project"]}}, "bader_charges": {"method": "Bader's partition of r²SCAN's density in our DFT code, on VASP's structures and spins, in units of e. They are usually much smaller than formal charges.", "by_the_cell's_charge": {"+1": {"guest": 2.05, "atom_that_it_replaces": 1.54, "nearest_neighbours": [{"element": "N", "count": 4, "mean_charge": -2.2, "in_the_perfect_crystal": -2.27}]}}}, "second_code": {"method": "Our DFT code repeated the stable states in r²SCAN as single points on VASP's structures and spins, with its own PAW files and its own energies of the elements. It then searched each for a lower electronic state, with the spin free and the atoms held. The structures, the band edges, any change in a larger supercell and any hydrogen-like estimate are taken from the first calculation, so those aren't checked.", "formation_energy_from_the_elements_in_mid_gap": {"VASP_eV": -1.27, "dft_eV": -1.3, "difference_as_percent": -2.4}, "search_by_charge": {"+1": "It found no state more than 0.05 eV lower."}}}, "HSE06": {"method": {"name": "HSE06 supercell at one k-point, with the atoms relaxed from where r²SCAN left them after a search in PBEsol, and corrected for its size, with r²SCAN's changes of energy in a larger supercell of 128 atoms", "program": "Our DFT code, after the semilocal runs in VASP 6.6.1, with our own scripts for the search, the relaxations and the size correction", "known_error": "As it's run here, 19 levels of single donors were 0.10 eV from measured ones on average, or 32% of their mean depth. It gave no value for 1 more, which may be the harder ones. The tests of the method as it's run here weren't blind: the calculation, and our rules for which values count, were refined after results on those cases had been seen, though nothing was fitted to them. With an earlier build of VASP, no larger supercell and the atoms held, a blind test missed our pass mark on 20 donors, whose depths were 0.13 eV from measured ones on average (59% of the mean depth)."}, "values": {"host_band_gap_eV": 4.54, "stable_charges": [1, 0], "transition_levels": [{"charges": "+1/0", "rests_on": "a hydrogen-like model with r²SCAN's band mass", "above_valence_band_eV": 4.49, "below_conduction_band_eV": 0.05, "kind": "shallow donor"}]}}, "DD-RSH-CAM": {"method": {"name": "DD-RSH-CAM supercell at one k-point, with the atoms relaxed from where r²SCAN left them after a search in PBEsol, and corrected for its size, with r²SCAN's changes of energy in a larger supercell of 128 atoms", "program": "Our DFT code, after the semilocal runs in VASP 6.6.1, with our own scripts for the search, the relaxations and the size correction", "known_error": "As it's run here, 20 levels of single donors were 0.15 eV from measured ones on average, or 50% of their mean depth, and mostly too deep. The tests of the method as it's run here weren't blind: the calculation, and our rules for which values count, were refined after results on those cases had been seen, though nothing was fitted to them. With an earlier build of VASP, no larger supercell and the atoms held, a blind test missed our pass mark on 17 donors, whose depths were 0.19 eV from measured ones on average (79% of the mean depth)."}, "values": {"host_band_gap_eV": 5.22, "stable_charges": [1, 0], "transition_levels": [{"charges": "+1/0", "rests_on": "a hydrogen-like model with r²SCAN's band mass", "above_valence_band_eV": 5.16, "below_conduction_band_eV": 0.05, "kind": "shallow donor"}]}}}, "agreement": "The functionals r²SCAN, HSE06 and DD-RSH-CAM agree that this defect can turn positive (a donor level), and that it is stable at a charge of +1 and 0. A level counts here however deep it is, and needn't dope the crystal. The one level that can be compared is (+1/0): r²SCAN, HSE06 and DD-RSH-CAM make it shallow by the same hydrogen-like model, and differ by under 1% of the gap. These results aren't independent: the hybrids start from r²SCAN's structures and spins, or from each other's, and try no other charge, and r²SCAN takes HSE06's band edges.", "formation_energy_from_the_elements_in_mid_gap": {"about": "The guest comes from its element at 0 K, and any atom that it replaces returns to its own, so no compound limits their chemical potentials. The Fermi level is in the middle of HSE06's gap, and each method has its own lowest charge there. The elements have r²SCAN's structures and magnetic orders in each method, but for weak moments and moves worth under 0.05 eV, and any change that r²SCAN found in a larger supercell is added in each. Unless it's noted otherwise, the r²SCAN and rev-vdW-DF2 values are VASP's, shifted by our DFT code's difference from it on single points in r²SCAN. The HSE06 value comes from the same code and supercells as its levels, with no dispersion forces. The rev-vdW-DF2 value comes from single points in VASP on r²SCAN's structures and spins, at each charge within 0.5 eV of the lowest in r²SCAN. HSE06's and rev-vdW-DF2's formation energies haven't been checked against measurements.", "r²SCAN": {"program": "VASP, shifted towards our DFT code", "charge": 1, "energy_eV": -1.3}, "HSE06": {"program": "our DFT code", "charge": 1, "energy_eV": -1.43, "by_charge_with_fermi_level_at_valence_band_top_eV": {"+1": -3.7}}, "rev-vdW-DF2": {"program": "VASP, shifted towards our DFT code", "charge": 1, "energy_eV": -1.42}, "agreement": {"on_the_sign": "they agree", "spread_eV": 0.13, "spread_as_percent_of_the_mean_size": 9}}, "explaining_quantities": {"about": "These are for the first supercell, and the charges that came out stable, except those whose energy is only an estimate. Each functional relaxes from the last one's structure, and stops once it's predicted to gain under 8 meV more (16 in r²SCAN, after its first step), so distances may be a few hundredths of an Å off its own minimum, or still the last one's. One k-point can split bonds that should be equal, by as much as 6% for a soft centre in a narrow gap, and so a splitting of that size doesn't show a real distortion. A guest's move off its site may be false too. Orbitals are Kohn–Sham ones at the supercell's one k-point, which misses the band edges, and count from that functional's own valence-band top with no correction for the cell's charge, so they aren't transition levels. The nearest atoms needn't all be bonded.", "host_band_edges_on_r²SCAN's_structure_with_the_mean_potentials_aligned": {"r²SCAN": {"valence_band_top_eV": 0.0, "conduction_band_bottom_eV": 3.81}, "HSE06": {"valence_band_top_eV": -0.63, "conduction_band_bottom_eV": 3.9}}, "host_static_permittivity_in_r²SCAN_principal_values": [8.3, 8.3, 9.5], "r²SCAN": {"moments_and_shares": "within VASP's atomic spheres", "nearest_atoms_of_the_replaced_atom_Å": {"N": [2.08, 2.08, 2.09, 2.11]}, "by_charge": {"+1": {"nearest_atoms_Å": {"N": [1.88, 1.88, 1.89, 1.9]}, "guest_off_its_site_Å": 0.02, "largest_move_of_a_host_atom_Å": 0.22, "the_cell's_moment_μB": 0, "highest_filled_orbital": {"eV": -0.17, "percent_on_the_guest": 0}, "lowest_empty_orbital": {"eV": 4.62, "percent_on_the_guest": 4}}}}, "HSE06": {"moments_and_shares": "Hirshfeld's and Voronoi's, in our DFT code", "nearest_atoms_of_the_replaced_atom_Å": {"N": [2.08, 2.08, 2.08, 2.11]}, "by_charge": {"+1": {"nearest_atoms_Å": {"N": [1.86, 1.86, 1.87, 1.88]}, "guest_off_its_site_Å": 0.02, "largest_move_of_a_host_atom_Å": 0.23, "the_cell's_moment_μB": 0, "highest_filled_orbital": {"eV": -0.17, "percent_on_the_guest": 0}, "lowest_empty_orbital": {"eV": 5.41, "percent_on_the_guest": 2}}}}, "DD-RSH-CAM": {"moments_and_shares": "Hirshfeld's and Voronoi's, in our DFT code", "nearest_atoms_of_the_replaced_atom_Å": {"N": [2.08, 2.08, 2.08, 2.11]}, "by_charge": {"+1": {"nearest_atoms_Å": {"N": [1.85, 1.85, 1.86, 1.88]}, "guest_off_its_site_Å": 0.02, "largest_move_of_a_host_atom_Å": 0.24, "the_cell's_moment_μB": 0, "highest_filled_orbital": {"eV": -0.17, "percent_on_the_guest": 0}, "lowest_empty_orbital": {"eV": 6.18, "percent_on_the_guest": 2}}}}}, "structure": {"host": {"relaxed_in": "r²SCAN", "relaxed_by": "our DFT code", "cell": {"a": 10.17, "b": 6.315, "c": 7.464, "beta": 132.77}, "sites": [["In", "2a", 0, 0, 0], ["Al", "2a", 0.0872, 0, 0.6678], ["Al", "2a", 0.5008, 0, 0.0076], ["Al", "2a", 0.5767, 0, 0.6676], ["Al", "4b", 0.2497, 0.2528, 0.5039], ["Al", "4b", 0.3373, 0.2498, 0.1753], ["N", "2a", 0.2086, 0, 0.0022], ["N", "2a", 0.277, 0, 0.6695], ["N", "2a", 0.6919, 0, 0.0059], ["N", "2a", 0.7506, 0, 0.6437], ["N", "4b", 0.0273, 0.2674, 0.1858], ["N", "4b", 0.439, 0.2528, 0.5054]], "starting_structure": "an ordered model of a disordered alloy, made by putting other elements into a structure from the Materials Project or the Crystallography Open Database and relaxing it with the learned potential PET-OMat"}, "defect_in_r²SCAN": {"supercell_vectors_Å": [[-5.07, 6.315, 5.478], [5.07, 6.315, -5.478], [-5.1, 6.315, -5.481]], "the_16_nearest_atoms_from_the_guest_by_charge_Å": {"+1": [["N", -0.6, 1.53, 0.91], ["N", -0.6, -1.53, 0.91], ["N", -0.65, 0.0, -1.77], ["N", 1.9, 0.0, 0.01], ["Al", 2.51, -1.59, 0.95], ["Al", 2.51, 1.59, 0.95], ["Al", -0.01, -1.57, -2.7], ["Al", -2.55, -1.55, 0.93], ["Al", -2.54, 1.56, 0.93], ["Al", -0.01, 1.58, -2.7], ["Al", 2.54, 0.0, -1.84], ["Al", -0.01, -3.15, 0.01], ["Al", -0.01, 3.15, 0.01], ["Al", 0.0, 1.57, 2.75], ["Al", 0.0, -1.56, 2.75], ["Al", -2.61, 0.0, -1.8]]}}}, "notes": {"on all the methods": ["Charges from +1 to −1 were calculated, in a supercell of 64 atoms whose images lie 9.8 Å apart. There, at one mean-value k-point, away from Γ, VASP relaxed 31 defect structures with PBEsol, and then, with r²SCAN, the best at each charge that the defect held. A relaxation stops, often at its first step in the second functional, once it is predicted to gain under 4 meV more in the first or 8 meV in the second (16 after its first step), and that gain is counted. One that runs out of steps may have up to 50 meV left. The size correction (after Kumagai and Oba) uses a static permittivity of 8.3 to 9.5 by axis. Of the structures in PBEsol, 16 began from random distortions, at charges of +1 and −1, and one of these came to no usable end. Where PBEsol left other forms near the best there, the lowest few were relaxed in r²SCAN too. Last, two in PBEsol began from the best structure of a nearby charge. That stage found no clearly lower state that is counted.", "Only the nearest neighbours are listed, so longer bonds may be left out.", "Every value leaves out spin–orbit coupling, which in r²SCAN hardly changes the host's gap.", "The host was relaxed with its symmetry kept. On a coarser k-mesh that both codes took, VASP's gap with the supercell's PAW files differs from our DFT code's in HSE06 by −0.011 eV (−0.2%), and in DD-RSH-CAM by −0.041 eV (−0.8%). The conduction-band bottom is set by our DFT code's gap, so depths below it from VASP's cells would change by as much against VASP's own.", "DD-RSH-CAM's share of exact exchange comes from the electronic permittivity in r²SCAN, and wasn't made self-consistent. Fitted to the screening in the random-phase approximation on r²SCAN's bands, its inverse range is 1.43 Å⁻¹.", "The search can still miss a lower structure. In 91 settled defects of a random sample, twelve further random starting structures at each charge that they held lowered the least energy at some Fermi level by over 0.1 eV in 11, in r²SCAN's first supercell. The median of those falls was 0.4 eV (17% of the gap), and the largest 1.9 eV. Counting unstable charges too, 27 of 424 states fell by over 0.1 eV. This record's values include no such further random structures.", "To scale any error here, 0.1 eV is 2.2% of this crystal's gap in HSE06. The tests and other runs of ours that the methods' notes cite mostly used earlier builds of the programs."], "on r²SCAN": ["Aligned by the mean electrostatic potential, HSE06's valence-band top lies 0.63 eV below r²SCAN's, and its conduction-band bottom 0.09 eV above r²SCAN's, whose gap is 3.81 eV with the supercell's settings. Unless it is said below, a deep level stays put while those edges move, so its depth changes by that edge's shift.", "With r²SCAN, VASP also relaxed the states that are stable or nearly so in a larger supercell, of 128 atoms whose images lie 12.0 Å apart, and corrected them likewise. That changed their energies by +0.01 eV at +1. The results include those changes, while the structures are the first cell's. Any other charge takes the change of the nearest one that was repeated. Counting from the valence-band top, the first cell alone gave (+1/0) shallow, about 0.054 eV from the conduction-band bottom by a hydrogen-like model.", "The level (+1/0) is shallow: no deeper state of its electron was found by a search that began in PBEsol, and a hydrogen-like model with a calculated band mass of 0.3 free-electron masses binds it by roughly 0.054 eV. No negative state was found to be stable in the gap (though the crossing (+1/−1) lies only 0.18 eV inside the conduction band).", "At a charge of +1, it has 4 N at 1.89 Å, where In had 4 N at 2.08 to 2.11 Å.", "At a charge of −1 it or the atoms near it can rearrange, but the best such structure that was found misses being stable by 0.42 eV where it comes nearest: it has 3 N at 2.00 Å, where In had 4 N at 2.08 to 2.11 Å (of which 1 N is now 2.77 Å away).", "By these energies the crystal can't form from N₂ at 1000 K and 1 bar (−1.03 eV for N), so, of the growths that its competing phases allow, the one that needs the least of that gas is taken, whether or not it is the best. These energies put the crystal 45 meV per atom above its competing phases of other formulas, so it is taken as level with them, which narrows the chemical potentials' range or fixes them.", "With the Fermi level less than 3.46 eV above the valence-band top its energy is below zero, so it would form until it had pushed the Fermi level back.", "HSE06 often makes so wide a gap too narrow, by a few tenths of an eV or, in the widest, by over 2 eV, so levels may lie further from one edge or both than is given, and one just inside the true gap may be missed. The edges' error also passes into the formation energies of charged states, and of those with a shallow or localised carrier.", "The chemical potentials rest on energies at 0 K in r²SCAN, by our DFT code, of the elements, the host and any competing phases, each relaxed within its symmetry and searched for lower magnetic states in small cells. Those phases were picked from lists of known and predicted crystals by earlier calculations and learned potentials' estimates, so one may have been missed. Unmeasured cells that seem to be only the host with a little of the guest weren't counted."], "on HSE06": ["Our DFT code then relaxed the perfect cell and three of the defect's structures in HSE06, on the same lattice. The perfect cell's atoms moved by up to 0.01 Å, which gained 0.01 eV, and the defect's structures were given the same moves beforehand. The valence-band top and the gap of 4.54 eV are HSE06's by our DFT code for the crystal's own cell, whose atoms were relaxed likewise, but on a k-mesh and with its symmetry kept. That widened the gap by 0.01 eV.", "At each structure's end our DFT code searched for a lower electronic state, with the net spin free. The atoms were held in that search, so it can miss a state that is lower only once they have moved. For the states that count it found none more than 0.03 eV lower.", "With r²SCAN, VASP also relaxed the states that are stable or nearly so in a larger supercell, of 128 atoms whose images lie 12.0 Å apart, and corrected them likewise. That changed their energies by +0.01 eV at +1. HSE06 wasn't run in that cell, and its energies at those charges are given the same changes. Any other charge takes the change of the nearest one that was repeated.", "As the Fermi level rises through the gap, the defect's charge goes from +1 to 0. (+1/0) is shallow: no deeper state of its electron was found, and a hydrogen-like model with a calculated band mass of 0.3 free-electron masses binds it by roughly 0.054 eV. No negative state was found to be stable in the gap (though the crossing (+1/−1) lies only 0.15 eV inside the conduction band).", "Counting from the valence-band top, the study from r²SCAN's energies, in HSE06's gap of 4.53 eV on r²SCAN's structure, has (+1/0) shallow, about 0.054 eV from the conduction-band bottom by a hydrogen-like model.", "At a charge of +1, it has 4 N at 1.87 Å, where In had 4 N at 2.07 to 2.10 Å.", "At a charge of −1 it can rearrange, but the best such structure that was found misses being stable by 0.35 eV where it comes nearest: it has 3 N at 1.98 Å, where In had 4 N at 2.07 to 2.10 Å (of which 1 N is now 2.76 Å away).", "In HSE06 some of the charge is in a band at a charge of 0, so that state is left out.", "The defect's own relaxation in HSE06 gained 0.01 eV at +1 and 0.02 eV at −1.", "These further numbers aren't settled. A state at a charge of 0 isn't counted, since some of the charge is in a band. If it is counted, then by HSE06's own states, at +1, 0 and −1, (+1/0) lies 0.49 eV inside the conduction band. The energy of so spread an electron depends on the cell. At its one k-point, the perfect crystal's lowest empty level lies 0.94 eV above the conduction-band bottom, and the electron gains up to 0.19 eV by exchange with itself.", "A shallow level's depth isn't the hybrid's own, since the model takes the mass and permittivity that the study in r²SCAN used. HSE06 often makes so wide a gap too narrow, by a few tenths of an eV or, in the widest, by over 2 eV, so levels may lie further from one edge or both than is given, and one just inside the true gap may be missed."], "on DD-RSH-CAM": ["Our DFT code then relaxed the perfect cell and three of the defect's structures in DD-RSH-CAM, on the same lattice. The perfect cell's atoms moved by up to 0.01 Å, which gained 0.01 eV, and the defect's structures were given the same moves beforehand. The valence-band top and the gap of 5.22 eV are DD-RSH-CAM's by our DFT code for the crystal's own cell, whose atoms were relaxed likewise, but on a k-mesh and with its symmetry kept. That widened the gap by 0.01 eV. DD-RSH-CAM's share of exact exchange falls from 100% at short range to 22% at long range, which is the inverse of the crystal's electronic permittivity, and is half way between at 0.3 Å.", "At each structure's end our DFT code searched for a lower electronic state, with the net spin free. The atoms were held in that search, so it can miss a state that is lower only once they have moved. For the states that count it found none more than 0.03 eV lower.", "With r²SCAN, VASP also relaxed the states that are stable or nearly so in a larger supercell, of 128 atoms whose images lie 12.0 Å apart, and corrected them likewise. That changed their energies by +0.01 eV at +1. DD-RSH-CAM wasn't run in that cell, and its energies at those charges are given the same changes. Any other charge takes the change of the nearest one that was repeated.", "As the Fermi level rises through the gap, the defect's charge goes from +1 to 0. (+1/0) is shallow: no deeper state of its electron was found, and a hydrogen-like model with a calculated band mass of 0.3 free-electron masses binds it by roughly 0.054 eV. No negative state was found to be stable in the gap (though the crossing (+1/−1) lies only 0.07 eV inside the conduction band).", "Counting from the valence-band top, the study from r²SCAN's energies, in HSE06's gap of 4.5 eV, has (+1/0) shallow, about 0.054 eV from the conduction-band bottom by a hydrogen-like model.", "At a charge of +1, it has 4 N at 1.86 Å, where In had 4 N at 2.07 to 2.11 Å.", "At a charge of −1 it can rearrange, but the best such structure that was found misses being stable by 0.20 eV where it comes nearest: it has 3 N at 1.97 Å, where In had 4 N at 2.07 to 2.11 Å (of which 1 N is now 2.79 Å away).", "In DD-RSH-CAM some of the charge is in a band at a charge of 0, so that state is left out.", "The defect's own relaxation in DD-RSH-CAM gained 0.02 eV at +1 and 0.02 eV at −1.", "These further numbers aren't settled. A state at a charge of 0 isn't counted, since some of the charge is in a band. If it is counted, then by DD-RSH-CAM's own states, at +1, 0 and −1, (+1/0) lies 0.31 eV inside the conduction band. The energy of so spread an electron depends on the cell. At its one k-point, the perfect crystal's lowest empty level lies 1.04 eV above the conduction-band bottom, and the electron gains up to 0.44 eV by exchange with itself.", "A shallow level's depth isn't the hybrid's own, since the model takes the mass and permittivity that the study in r²SCAN used."]}, "run_times": ["HSE06 single point, with a search for lower states, in our DFT code (64 atoms): 89 s on 8 vCPUs (AMD EPYC).", "HSE06 relaxation, with a search for lower states, in our DFT code, 4 runs (64 atoms): 68 to 364 s each on 8 vCPUs (AMD EPYC, Intel Xeon).", "HSE06 band edges of the host in our DFT code (16 atoms): 20 s on 16 vCPUs (AMD EPYC).", "HSE06 relaxation of the host's own cell in our DFT code (16 atoms): 82 s on 8 vCPUs (Intel Xeon).", "HSE06 band edges of the host in our DFT code (16 atoms): 69 s on 8 vCPUs (Intel Xeon).", "DD-RSH-CAM single point, with a search for lower states, in our DFT code (64 atoms): 201 s on 8 vCPUs (AMD EPYC).", "DD-RSH-CAM relaxation, with a search for lower states, in our DFT code, 4 runs (64 atoms): 85 to 233 s each on 8 vCPUs (AMD EPYC, Intel Xeon).", "DD-RSH-CAM band edges of the host in our DFT code (16 atoms): 29 s on 16 vCPUs (AMD EPYC).", "DD-RSH-CAM relaxation of the host's own cell in our DFT code (16 atoms): 123 s on 8 vCPUs (Intel Xeon).", "DD-RSH-CAM band edges of the host in our DFT code (16 atoms): 55 s on 8 vCPUs (Intel Xeon).", "HSE06 single point of a reference in our DFT code, 2 runs (1 to 2 atoms): 21 to 24 s each on 8 vCPUs (AMD EPYC).", "r²SCAN single point, with a search for lower states, in our DFT code, 2 runs (64 atoms): 17 to 43 s each on 8 vCPUs (AMD EPYC, Intel Xeon).", "r²SCAN single point of a reference in our DFT code, 2 runs (1 to 2 atoms): 3 to 5 s each on 8 vCPUs (AMD EPYC)."]}